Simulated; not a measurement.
{"formula": "Ca4GeP4", "space_group": "P4_2/nmc", "property": "point defect", "of": {"defect": "P on Ge's site"}, "method": {"name": "HSE06 supercell at one k-point, with the atoms held where r²SCAN left them after a search in PBEsol, and corrected for its size", "program": "VASP 6.6.1, with our DFT code for the band gap and the permittivities, and pydefect 0.10.1 for the correction"}, "notes": ["Only the nearest neighbours are listed, so longer bonds may be left out.", "A shallow level's depth isn't the hybrid's own, since the model takes its mass and permittivity from the study in r²SCAN."], "caution": "Some of these results are doubtful; see the notes after them.", "values": {"host_band_gap_eV": 0.81, "stable_charges": [1, 0], "further_charges_may_be_stable": true, "transition_levels": [{"charges": "+1/0", "above_valence_band_eV": 0.78, "below_conduction_band_eV": 0.03, "kind": "shallow donor"}]}, "structure": {"origin_choice": 2, "cell": {"a": 8.295, "c": 6.191}, "sites": [["Ca", "8g", 0.25, 0.0184, 0.5696], ["Ge", "2a", 0.75, 0.25, 0.75], ["P", "8g", 0.25, 0.517, 0.0369]], "relaxed_in": "r²SCAN", "starting_structure": "a calculated one from the Alexandria database"}, "ground_state": {"method": "r²SCAN", "program": "our DFT code", "energy_above_hull_meV_per_atom": 26, "magnetic_order": "none"}, "notes_on_the_results": {"notes": ["Charges from +1 to −1 were calculated, in a supercell of 54 atoms whose images lie 10.4 Å apart. There, at one mean-value k-point, away from Γ, VASP relaxed ten defect structures with PBEsol, and then, with r²SCAN, the best at each charge that the defect held. A relaxation stops, often at its first step in the second functional, once it is predicted to gain under 4 meV more in the first or 8 meV in the second, and that gain is counted. One that runs out of steps may have up to 50 meV left. The size correction (after Kumagai and Oba) uses a static permittivity of 15.6 to 17.4 by axis, from our DFT code's perturbation theory with r²SCAN. That functional gives this crystal a direct gap of only 0.42 eV, so the permittivity is a rough one, from a coarse k-mesh that avoids the points of high symmetry.", "VASP then ran HSE06 on two of the defect's structures and on the perfect cell, with the atoms held. Those are the states that were stable in r²SCAN or might become so, and the hybrid hasn't tested any other charge. The valence-band top is the perfect cell's highest level, moved by r²SCAN's step from its k-point to the true top, and the gap of 0.8 eV is HSE06's by our DFT code.", "As the Fermi level rises through the gap, the defect's charge goes from +1 to 0. (+1/0) is shallow: no deeper state of its electron was found, and a hydrogen-like model with a calculated band mass of 0.52 free-electron masses binds it by roughly 0.027 eV. No negative state was found to be stable in the gap.", "Counting from the valence-band top, the study from r²SCAN's energies, in the same gap, has (+1/0) shallow, about 0.027 eV from the conduction-band bottom by a hydrogen-like model.", "At a charge of +1, it has 4 P at 2.20 Å, where Ge had 4 P at 2.34 Å.", "In HSE06 some of the charge is in a band at a charge of 0, so that state is left out.", "At a charge of −1 the extra electrons spread widely from each of the search's usual starting structures that settled in PBEsol, whose conduction band lies too low. So four distorted starting structures were relaxed again at a k-point where that band lies 0.66 eV higher. None gave a settled structure with those electrons localised in the gap. A DX centre isn't ruled out.", "These further numbers aren't settled. A state at a charge of 0 isn't counted, since some of the charge is in a band. If it is counted, then by HSE06's own states, at +1 and 0, (+1/0) lies 0.16 eV inside the conduction band. The energy of so spread an electron depends on the cell. At its one k-point, the perfect crystal's lowest empty level lies 0.44 eV above the conduction-band bottom, and the electron gains up to 0.10 eV by exchange with itself.", "The remaining notes are on the crystal's structure and ground state.", "The crystal lies 26 meV per atom above another structure of this formula, one built by analogy with a form of Ca₄SiP₄, in space group P-43n.", "In r²SCAN, a gap as narrow as this crystal's is often half the real one, or less."], "on_the_method": {"known_error": "This sort of defect wasn't checked systematically, but donors' levels deeper than 0.1 eV were 0.3 eV from measured ones on average, and anion vacancies' 0.5 eV."}}, "run_times": {"this_property": ["Our DFT code, r²SCAN single point (18 atoms, 24 k-points): 12 s on 4 vCPUs (AMD EPYC).", "Our DFT code, HSE06 single point with band energies (18 atoms, 54 k-points, bands at 2 k-points): 2.9 min on 16 vCPUs (AMD EPYC).", "Our DFT code, r²SCAN single point with band energies (18 atoms, 54 k-points, bands at 4 k-points): 13 s on 4 vCPUs (AMD EPYC).", "Our DFT code, r²SCAN DFPT permittivity and Born charges with their ground state (18 atoms, 36 k-points): 2.4 min on 16 vCPUs (AMD EPYC).", "Our DFT code, r²SCAN DFPT Γ-point phonons with their ground state (18 atoms, 36 k-points): 11 min on 16 vCPUs (AMD EPYC).", "pydefect, finite-size charge corrections, 10 runs: 2 s each on 4 vCPUs, summing to 20 s.", "Its runs, timed or not, include those on the perfect crystal, and the semilocal search for the defect's structures."]}}